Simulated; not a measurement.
{"material": "RuAl(110) on Zr-ended CaZrO₃(010) (orthorhombic perovskite structure)", "family": "metal films on oxides and halides", "design": {"metal": "RuAl(110)", "substrate": "CaZrO3(010):Zr"}, "interface": "RuAl(110) on Zr-ended CaZrO₃(010) (orthorhombic perovskite structure)", "metal_structure": "caesium chloride", "model": "A clean film on a clean face, at 0 K. It is strained to a common cell with at least six of its atoms to a layer, and never to a smaller one or a multiple of that, even where the two lattices match, so it usually meets the face at many different sites. The work of adhesion is the work to part them, or twice the metal's surface energy if that is less. The contact angle follows from it by the Young–Dupré equation.", "method": "r²SCAN+rVV10 with PAW at 450 eV, in the DFT code. The learned potential PET-MAD searched for the face's reconstruction and the film's placing, and DFT relaxed the lowest that it found, with the ceramic's lower half held and the film's outer layers rigid. There is no dipole correction. Each material's crystal and surface energy, and an insulator's band edges, were calculated once beforehand, and aren't among this design's timed runs.", "check_against_measurements": {"summary": "The work of adhesion was compared with published wetting, mostly read at second hand (Harding 1970, Ogino 1973, Li 1992, Gladkikh 2015, and others). Nearly all is of liquid drops, whose works were divided by 0.78, the median ratio of the liquids' measured tensions to the calculated surface energies. On 46 pairs, changes were 0.73 J/m² off, against 0.84 for predicting none, but changes of substrate alone were no better than predicting none, and Fe, Co and Ni on silica came out about 1 J/m² too low. So the least change is supported only for a change of metal. A single contact angle, fitted to all pairs, does better, at 0.60. Pairs that reacted in the laboratory were left out, though some are allowed here, such as Ti on MgO. The angle was not scored, and the height and the barrier are unchecked. Three pairs that were found later, on Y₂O₃ and BaTiO₃, were missed by 0.4 to 0.6 J/m², and leave those figures nearly as they are. Only 16 of the listed crystals were compared, so the rest are unchecked, as are films of Sb, Bi and compounds.", "properties": {"work of adhesion": {"bar": "missed, with an error in a change of 0.73 J/m² where at most 0.45 was allowed, and 73% of signs right where 80% were needed", "least_change_taken_as_resolved": "0.8 J/m²"}}, "failed": {"a work of adhesion's change between two substrates": "an error in a change of 0.68 J/m², against a bar of 0.45 and 0.60 for predicting no change"}}, "warnings": ["This face's ending names its highest atoms, or an ionic crystal's highest cation, which needn't make up its whole outer plane.", "The film is perfectly ordered, and none of its elements is let gather at a face. Its contact angle is only formal."], "caution": "Some of these results are doubtful; see the notes after them.", "work_of_adhesion_J_per_m2": 1.47, "work_to_part_J_per_m2": 1.47, "work_to_part_before_sides_relax_J_per_m2": 2.77, "work_to_part_by_PET_MAD_J_per_m2": 1.2, "given_back_as_sides_relax_J_per_m2": {"film": 0.2, "ceramic": 1.1}, "contact_angle_degrees": 117, "metal_surface_energy_J_per_m2": 2.7, "ceramic_surface_energy_mean_of_both_faces_J_per_m2": 1.48, "first_layer_above_highest_ceramic_atom_angstrom": 1.49, "first_layer_to_nearest_ceramic_atom": {"Al–Ca": {"least_angstrom": 4.66, "mean_angstrom": 4.96, "film_atoms": 8, "film_atoms_near_the_least": 6, "near_means_within_angstrom": 0.35}, "Al–O": {"least_angstrom": 2.01, "mean_angstrom": 2.93, "film_atoms": 8, "film_atoms_near_the_least": 2, "near_means_within_angstrom": 0.35}, "Al–Zr": {"least_angstrom": 2.83, "mean_angstrom": 3.15, "film_atoms": 8, "film_atoms_near_the_least": 6, "near_means_within_angstrom": 0.35}, "Ru–Ca": {"least_angstrom": 4.5, "mean_angstrom": 4.8, "film_atoms": 8, "film_atoms_near_the_least": 4, "near_means_within_angstrom": 0.35}, "Ru–O": {"least_angstrom": 2.14, "mean_angstrom": 2.42, "film_atoms": 8, "film_atoms_near_the_least": 4, "near_means_within_angstrom": 0.35}, "Ru–Zr": {"least_angstrom": 2.92, "mean_angstrom": 3.02, "film_atoms": 8, "film_atoms_near_the_least": 8, "near_means_within_angstrom": 0.35}}, "in_the_top_angstrom_of_a_cell_of_the_bare_face": "4 O and 2 Zr", "area_angstrom2": 96.1, "film_principal_strains": [-0.0087, -0.0334], "angle_as_laid_between_film_shortest_in_plane_bond_and_face_shortest_repeat_degrees": 34.6, "k_mesh": [5, 2, 1], "electron_barrier_with_HSE06_edges_eV": 2.07, "ceramic_HSE06_gap_on_its_mesh_eV": 5.66, "barrier_range_over_the_middle_atoms_eV": 0.36, "barrier_definition": "The bulk's HSE06 conduction edge, lined up on the electrostatic potential at the slab's middle atoms, less the slab's r²SCAN+rVV10 Fermi level. The range is the span of those atoms' line-ups. That span is between single sites of a thin, relaxed slab, and isn't the mean's error. In 173 test designs the innermost atoms alone moved the mean by at most about 0.25 eV.", "bulk_HSE06_and_r2SCAN_edges_seconds_on_16_CPUs": 69, "crystals": ["CaZrO₃ is indexed in Pnma, with a = 5.755 Å, b = 7.991 Å, c = 5.565 Å, as DFT relaxed it. It started from the Crystallography Open Database's entry 1532747, which PET-MAD relaxed first.", "RuAl is indexed in Pm-3m, with a = 2.977 Å, as DFT relaxed it. It started from the Crystallography Open Database's entry 1527371, which PET-MAD relaxed first."], "structure_relaxed_by_PET_MAD": {"cell_angstrom": [[0.0, 5.755, 0.0], [-16.694, 0.0, 0.0], [0.0, 0.0, 33.924]], "elements": ["Ca", "Ca", "Ca", "Ca", "Ca", "Ca", "O", "O", "O", "O", "O", "O", "O", "O", "O", "O", "O", "O", "Zr", "Zr", "Zr", "Zr", "Zr", "Zr", "O", "O", "O", "O", "O", "O", "Ca", "Ca", "Ca", "Ca", "Ca", "Ca", "O", "O", "O", "O", "O", "O", "O", "O", "O", "O", "O", "O", "Zr", "Zr", "Zr", "Zr", "Zr", "Zr", "O", "O", "O", "O", "O", "O", "Ca", "Ca", "Ca", "Ca", "Ca", "Ca", "O", "O", "O", "O", "O", "O", "O", "O", "O", "O", "O", "O", "Zr", "Zr", "Zr", "Zr", "Zr", "Zr", "O", "O", "O", "O", "O", "O", "Ca", "Ca", "Ca", "Ca", "Ca", "Ca", "O", "O", "O", "O", "O", "O", "O", "O", "O", "O", "O", "O", "Zr", "Zr", "Zr", "Zr", "Zr", "Zr", "O", "O", "O", "O", "O", "O", "Al", "Al", "Al", "Al", "Al", "Al", "Al", "Al", "Ru", "Ru", "Ru", "Ru", "Ru", "Ru", "Ru", "Ru", "Al", "Al", "Al", "Al", "Al", "Al", "Al", "Al", "Ru", "Ru", "Ru", "Ru", "Ru", "Ru", "Ru", "Ru", "Al", "Al", "Al", "Al", "Al", "Al", "Al", "Al", "Ru", "Ru", "Ru", "Ru", "Ru", "Ru", "Ru", "Ru", "Al", "Al", "Al", "Al", "Al", "Al", "Al", "Al", "Ru", "Ru", "Ru", "Ru", "Ru", "Ru", "Ru", "Ru"], "positions_angstrom": [[-8.213, 0.357, 5.663], [-2.648, 0.357, 5.663], [-13.778, 0.357, 5.663], [-11.264, 3.235, 5.663], [-5.7, 3.235, 5.663], [-0.135, 3.235, 5.663], [-7.806, 2.582, 5.5], [-2.242, 2.582, 5.5], [-13.371, 2.582, 5.5], [-6.106, 5.46, 5.5], [-0.542, 5.46, 5.5], [-11.671, 5.46, 5.5], [-9.388, 4.65, 7.01], [-3.823, 4.65, 7.01], [-14.953, 4.65, 7.01], [-10.09, 1.773, 7.01], [-4.525, 1.773, 7.01], [-15.654, 1.773, 7.01], [-8.366, 2.894, 7.43], [-2.801, 2.894, 7.43], [-13.931, 2.894, 7.43], [-11.111, 0.017, 7.43], [-5.546, 0.017, 7.43], [-16.676, 0.017, 7.43], [-7.308, 1.076, 7.862], [-1.744, 1.076, 7.862], [-12.873, 1.076, 7.862], [-6.604, 3.954, 7.862], [-1.04, 3.954, 7.862], [-12.169, 3.954, 7.862], [-8.279, 5.451, 9.476], [-2.714, 5.451, 9.476], [-13.844, 5.451, 9.476], [-5.633, 2.574, 9.476], [-0.068, 2.574, 9.476], [-11.198, 2.574, 9.476], [-8.947, 3.121, 9.471], [-3.382, 3.121, 9.471], [-14.512, 3.121, 9.471], [-10.53, 0.243, 9.471], [-4.966, 0.243, 9.471], [-16.095, 0.243, 9.471], [-6.661, 4.028, 11.0], [-1.097, 4.028, 11.0], [-12.226, 4.028, 11.0], [-7.251, 1.15, 11.0], [-1.686, 1.15, 11.0], [-12.815, 1.15, 11.0], [-11.126, 5.753, 11.458], [-5.561, 5.753, 11.458], [-16.691, 5.753, 11.458], [-8.351, 2.876, 11.458], [-2.786, 2.876, 11.458], [-13.915, 2.876, 11.458], [-10.034, 1.729, 11.929], [-4.469, 1.729, 11.929], [-15.599, 1.729, 11.929], [-9.443, 4.607, 11.929], [-3.878, 4.607, 11.929], [-15.007, 4.607, 11.929], [-8.398, 0.287, 13.464], [-2.851, 0.29, 13.455], [-13.989, 0.291, 13.478], [-11.061, 3.168, 13.454], [-5.512, 3.165, 13.465], [-16.617, 3.169, 13.478], [-7.754, 2.619, 13.452], [-2.154, 2.619, 13.478], [-13.361, 2.653, 13.518], [-6.156, 5.497, 13.454], [-0.551, 5.531, 13.52], [-11.758, 5.497, 13.477], [-9.466, 4.585, 14.994], [-3.849, 4.6, 15.011], [-14.97, 4.654, 15.131], [-10.06, 1.723, 15.009], [-4.443, 1.708, 14.996], [-15.634, 1.776, 15.129], [-8.333, 2.859, 15.452], [-2.793, 2.876, 15.46], [-13.907, 2.881, 15.512], [-11.116, -0.002, 15.457], [-5.577, -0.019, 15.452], [-0.004, 0.004, 15.513], [-7.291, 1.084, 15.832], [-1.653, 1.165, 15.989], [-12.816, 1.174, 15.924], [-6.617, 3.961, 15.832], [-1.092, 4.051, 15.927], [-12.256, 4.043, 15.984], [-8.297, 5.451, 17.471], [-2.759, 5.464, 17.476], [-13.774, 5.478, 17.432], [-5.616, 2.574, 17.473], [-0.138, 2.598, 17.437], [-11.151, 2.584, 17.467], [-8.952, 3.097, 17.422], [-3.352, 3.094, 17.483], [-14.581, 3.133, 17.663], [-10.556, 0.217, 17.479], [-4.959, 0.217, 17.424], [-16.025, 0.254, 17.663], [-6.753, 4.13, 18.766], [-1.209, 4.156, 18.886], [-12.338, 4.179, 18.919], [-7.162, 1.252, 18.766], [-1.564, 1.303, 18.934], [-12.7, 1.278, 18.877], [-11.027, 5.754, 19.509], [-5.641, 5.714, 19.406], [-16.892, 5.72, 19.512], [-8.277, 2.839, 19.411], [-2.888, 2.875, 19.516], [-13.702, 2.847, 19.508], [-9.962, 1.727, 19.787], [-4.558, 1.756, 19.714], [-15.384, 1.58, 20.581], [-9.354, 4.636, 19.717], [-3.955, 4.603, 19.787], [-15.186, 4.457, 20.571], [-19.45, 5.941, 22.089], [-15.276, 5.916, 22.007], [-11.141, 5.923, 22.317], [-23.64, 5.955, 22.116], [-19.447, 8.799, 22.317], [-15.309, 8.798, 22.006], [-11.135, 8.815, 22.085], [-23.637, 8.835, 22.111], [-21.516, 7.417, 21.803], [-17.414, 7.382, 22.041], [-13.181, 7.338, 22.068], [-9.09, 7.379, 21.899], [-21.49, 4.503, 21.893], [-17.41, 4.458, 22.069], [-13.17, 4.504, 22.041], [-9.072, 4.542, 21.808], [-21.574, 5.936, 24.079], [-17.374, 5.933, 24.161], [-13.207, 5.917, 24.21], [-9.021, 5.936, 24.118], [-21.567, 8.814, 24.117], [-17.382, 8.795, 24.212], [-13.215, 8.811, 24.16], [-9.014, 8.814, 24.079], [-19.488, 7.347, 24.234], [-15.29, 7.364, 24.155], [-11.112, 7.392, 24.236], [-23.641, 7.378, 24.178], [-19.478, 4.514, 24.237], [-15.299, 4.486, 24.155], [-11.101, 4.469, 24.233], [-23.64, 4.5, 24.178], [-19.468, 5.929, 26.318], [-15.294, 5.929, 26.318], [-11.121, 5.929, 26.318], [-23.642, 5.929, 26.318], [-19.468, 8.807, 26.318], [-15.294, 8.807, 26.318], [-11.121, 8.807, 26.318], [-23.642, 8.807, 26.318], [-21.555, 7.368, 26.318], [-17.381, 7.368, 26.318], [-13.208, 7.368, 26.318], [-9.034, 7.368, 26.318], [-21.555, 4.49, 26.318], [-17.381, 4.49, 26.318], [-13.208, 4.49, 26.318], [-9.034, 4.49, 26.318], [-21.555, 5.929, 28.423], [-17.381, 5.929, 28.423], [-13.208, 5.929, 28.423], [-9.034, 5.929, 28.423], [-21.555, 8.807, 28.423], [-17.381, 8.807, 28.423], [-13.208, 8.807, 28.423], [-9.034, 8.807, 28.423], [-19.468, 7.368, 28.424], [-15.294, 7.368, 28.424], [-11.121, 7.368, 28.424], [-23.642, 7.368, 28.424], [-19.468, 4.49, 28.424], [-15.294, 4.49, 28.424], [-11.121, 4.49, 28.424], [-23.642, 4.49, 28.424]]}, "structure_relaxed_by_DFT": {"cell_angstrom": [[0.0, 5.755, 0.0], [-16.694, 0.0, 0.0], [0.0, 0.0, 33.924]], "elements": ["Ca", "Ca", "Ca", "Ca", "Ca", "Ca", "O", "O", "O", "O", "O", "O", "O", "O", "O", "O", "O", "O", "Zr", "Zr", "Zr", "Zr", "Zr", "Zr", "O", "O", "O", "O", "O", "O", "Ca", "Ca", "Ca", "Ca", "Ca", "Ca", "O", "O", "O", "O", "O", "O", "O", "O", "O", "O", "O", "O", "Zr", "Zr", "Zr", "Zr", "Zr", "Zr", "O", "O", "O", "O", "O", "O", "Ca", "Ca", "Ca", "Ca", "Ca", "Ca", "O", "O", "O", "O", "O", "O", "O", "O", "O", "O", "O", "O", "Zr", "Zr", "Zr", "Zr", "Zr", "Zr", "O", "O", "O", "O", "O", "O", "Ca", "Ca", "Ca", "Ca", "Ca", "Ca", "O", "O", "O", "O", "O", "O", "O", "O", "O", "O", "O", "O", "Zr", "Zr", "Zr", "Zr", "Zr", "Zr", "O", "O", "O", "O", "O", "O", "Al", "Al", "Al", "Al", "Al", "Al", "Al", "Al", "Ru", "Ru", "Ru", "Ru", "Ru", "Ru", "Ru", "Ru", "Al", "Al", "Al", "Al", "Al", "Al", "Al", "Al", "Ru", "Ru", "Ru", "Ru", "Ru", "Ru", "Ru", "Ru", "Al", "Al", "Al", "Al", "Al", "Al", "Al", "Al", "Ru", "Ru", "Ru", "Ru", "Ru", "Ru", "Ru", "Ru", "Al", "Al", "Al", "Al", "Al", "Al", "Al", "Al", "Ru", "Ru", "Ru", "Ru", "Ru", "Ru", "Ru", "Ru"], "positions_angstrom": [[-8.213, 0.357, 5.663], [-2.648, 0.357, 5.663], [-13.778, 0.357, 5.663], [-11.264, 3.235, 5.663], [-5.7, 3.235, 5.663], [-0.135, 3.235, 5.663], [-7.806, 2.582, 5.5], [-2.242, 2.582, 5.5], [-13.371, 2.582, 5.5], [-6.106, 5.46, 5.5], [-0.542, 5.46, 5.5], [-11.671, 5.46, 5.5], [-9.388, 4.65, 7.01], [-3.823, 4.65, 7.01], [-14.953, 4.65, 7.01], [-10.09, 1.773, 7.01], [-4.525, 1.773, 7.01], [-15.654, 1.773, 7.01], [-8.366, 2.894, 7.43], [-2.801, 2.894, 7.43], [-13.931, 2.894, 7.43], [-11.111, 0.017, 7.43], [-5.546, 0.017, 7.43], [-16.676, 0.017, 7.43], [-7.308, 1.076, 7.862], [-1.744, 1.076, 7.862], [-12.873, 1.076, 7.862], [-6.604, 3.954, 7.862], [-1.04, 3.954, 7.862], [-12.169, 3.954, 7.862], [-8.279, 5.451, 9.476], [-2.714, 5.451, 9.476], [-13.844, 5.451, 9.476], [-5.633, 2.574, 9.476], [-0.068, 2.574, 9.476], [-11.198, 2.574, 9.476], [-8.947, 3.121, 9.471], [-3.382, 3.121, 9.471], [-14.512, 3.121, 9.471], [-10.53, 0.243, 9.471], [-4.966, 0.243, 9.471], [-16.095, 0.243, 9.471], [-6.661, 4.028, 11.0], [-1.097, 4.028, 11.0], [-12.226, 4.028, 11.0], [-7.251, 1.15, 11.0], [-1.686, 1.15, 11.0], [-12.815, 1.15, 11.0], [-11.126, 5.753, 11.458], [-5.561, 5.753, 11.458], [-16.691, 5.753, 11.458], [-8.351, 2.876, 11.458], [-2.786, 2.876, 11.458], [-13.915, 2.876, 11.458], [-10.034, 1.729, 11.929], [-4.469, 1.729, 11.929], [-15.599, 1.729, 11.929], [-9.443, 4.607, 11.929], [-3.878, 4.607, 11.929], [-15.007, 4.607, 11.929], [-8.403, 0.293, 13.463], [-2.856, 0.296, 13.453], [-13.991, 0.3, 13.473], [-11.054, 3.174, 13.453], [-5.508, 3.171, 13.463], [-16.615, 3.178, 13.474], [-7.753, 2.628, 13.446], [-2.154, 2.625, 13.464], [-13.355, 2.662, 13.504], [-6.158, 5.506, 13.446], [-0.555, 5.54, 13.504], [-11.758, 5.502, 13.465], [-9.465, 4.589, 14.986], [-3.856, 4.603, 14.991], [-14.972, 4.656, 15.095], [-10.055, 1.725, 14.992], [-4.446, 1.712, 14.986], [-15.631, 1.778, 15.095], [-8.332, 2.861, 15.444], [-2.794, 2.881, 15.442], [-13.909, 2.888, 15.49], [-11.115, 0.004, 15.442], [-5.577, -0.016, 15.443], [0.0, 0.01, 15.49], [-7.292, 1.085, 15.822], [-1.652, 1.165, 15.965], [-12.821, 1.175, 15.897], [-6.618, 3.963, 15.823], [-1.087, 4.051, 15.893], [-12.258, 4.044, 15.969], [-8.304, 5.455, 17.458], [-2.75, 5.469, 17.464], [-13.75, 5.478, 17.407], [-5.602, 2.578, 17.458], [-0.159, 2.599, 17.404], [-11.158, 2.592, 17.465], [-8.961, 3.093, 17.41], [-3.337, 3.094, 17.456], [-14.604, 3.146, 17.622], [-10.569, 0.217, 17.456], [-4.948, 0.215, 17.409], [-15.999, 0.269, 17.622], [-6.749, 4.131, 18.747], [-1.189, 4.161, 18.857], [-12.357, 4.178, 18.917], [-7.155, 1.254, 18.746], [-1.553, 1.298, 18.908], [-12.716, 1.285, 18.86], [-11.034, 5.76, 19.487], [-5.63, 5.723, 19.38], [-16.859, 5.725, 19.451], [-8.274, 2.845, 19.38], [-2.868, 2.882, 19.489], [-13.746, 2.847, 19.448], [-9.969, 1.731, 19.756], [-4.541, 1.763, 19.677], [-15.389, 1.573, 20.553], [-9.362, 4.642, 19.676], [-3.934, 4.61, 19.753], [-15.207, 4.45, 20.551], [-19.474, 5.94, 22.104], [-15.284, 5.915, 21.98], [-11.127, 5.915, 22.316], [-23.63, 5.949, 22.141], [-19.465, 8.792, 22.315], [-15.308, 8.794, 21.981], [-11.117, 8.817, 22.106], [-23.655, 8.828, 22.141], [-21.529, 7.428, 21.796], [-17.427, 7.381, 22.035], [-13.163, 7.329, 22.071], [-9.062, 7.366, 21.908], [-21.526, 4.488, 21.908], [-17.43, 4.452, 22.071], [-13.164, 4.502, 22.033], [-9.062, 4.552, 21.797], [-21.575, 5.941, 24.087], [-17.382, 5.935, 24.17], [-13.202, 5.912, 24.208], [-9.019, 5.927, 24.133], [-21.572, 8.805, 24.132], [-17.388, 8.79, 24.209], [-13.207, 8.813, 24.17], [-9.015, 8.818, 24.087], [-19.492, 7.344, 24.23], [-15.288, 7.364, 24.128], [-11.106, 7.392, 24.225], [-23.65, 7.373, 24.176], [-19.484, 4.515, 24.225], [-15.301, 4.486, 24.128], [-11.098, 4.466, 24.23], [-23.635, 4.496, 24.176], [-19.468, 5.928, 26.302], [-15.295, 5.928, 26.302], [-11.121, 5.928, 26.302], [-23.642, 5.928, 26.302], [-19.468, 8.806, 26.302], [-15.295, 8.806, 26.302], [-11.121, 8.806, 26.302], [-23.642, 8.806, 26.302], [-21.555, 7.367, 26.303], [-17.382, 7.367, 26.303], [-13.208, 7.367, 26.303], [-9.034, 7.367, 26.303], [-21.555, 4.489, 26.303], [-17.382, 4.489, 26.303], [-13.208, 4.489, 26.303], [-9.034, 4.489, 26.303], [-21.555, 5.928, 28.408], [-17.382, 5.928, 28.408], [-13.208, 5.928, 28.408], [-9.034, 5.928, 28.408], [-21.555, 8.806, 28.408], [-17.382, 8.806, 28.408], [-13.208, 8.806, 28.408], [-9.034, 8.806, 28.408], [-19.468, 7.367, 28.408], [-15.295, 7.367, 28.408], [-11.121, 7.367, 28.408], [-23.642, 7.367, 28.408], [-19.468, 4.489, 28.408], [-15.295, 4.489, 28.408], [-11.121, 4.489, 28.408], [-23.642, 4.489, 28.408]]}, "notes_on_the_results": {"warnings": ["The ceramic's top, from which the height is taken, is at its highest O, and 0.72 Å above the bare face's. Of the atoms in its outer 1 Å, 2 of 12 O have risen by 0.72 Å, 2 of 6 Zr have risen by 0.12 Å and 8 of 12 O have sunk by 0.10 to 0.27 Å. The rest have kept their heights within 0.1 Å."]}, "run_times": ["search of a film's placings with PET-MAD (184 atoms): 158 s on 16 vCPUs (AMD EPYC).", "r²SCAN+rVV10 relaxation of a slab, 5 runs (64 to 184 atoms): 87 to 1,710 s each on 16 vCPUs (AMD EPYC, Intel Xeon).", "r²SCAN+rVV10 levels of a slab (184 atoms): 162 s on 16 vCPUs (AMD EPYC)."]}